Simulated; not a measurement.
{"material": "amorphous B₀.₅Si₀.₅O₀.₇N₀.₇ on GaN", "family": "amorphous insulators on GaN and silicon carbide", "design": {"channel": "GaN", "host": "Si", "guest": "B", "share": 0.5, "nitrogen": 0.5}, "what": "one periodic stack of amorphous B₀.₅Si₀.₅O₀.₇N₀.₇ and GaN(0001), with two interfaces", "formula": "Ga120B30H18N166O45Si30", "method": "Quenched from the melt with the learned potential PET-MAD, and partly relaxed in r²SCAN with the channel's inner planes held. The barriers use this stack's line-up, HSE06 edges for the channel, and dielectric-dependent PBE0 edges for the vibrating glass. The channel is two mirrored halves, whose backs are capped with hydrogen and face each other across a gap.", "check_against_measurements": {"summary": "Barriers for holes were compared with 18 photoemission values from three groups, mostly of simple oxides on GaN. A change of insulator within one group's values was 0.63 eV off, against 1.03 eV for predicting no change, but among the metal oxides alone it was hardly better than predicting no change. Barriers for electrons failed the same check (1.6 eV off, no better than no change), and oxynitrides, the interface's own dipole and the other properties are unchecked.", "properties": {"barrier for holes": {"bar": "missed, with an error in a change of 0.63 eV, where 0.5 was allowed and predicting no change gives 1.03", "least_change_taken_as_resolved": "0.65 eV"}}, "failed": {"barrier for electrons": "an error in a change of 1.63 eV, against a bar of 0.50 and 1.60 for predicting no change"}}, "known_limit": "Against 12 measured cases on GaN and SiC, ten of this method's conduction edges were within about 0.8 eV, as often high as low. MgO's was about 3 eV too low, and that of an oxide of Al and Ti 1.5 eV too high. So a change in the barrier for electrons between insulators was no better than predicting none.", "caveats": ["By our own rule, a cell is partly crystallised if its cations' strongest Bragg peak is over half a perfect crystal's. Glassy ones have 0.15 to 0.4 of it, and some lie between.", "The hybrid's gaps of these glasses can miss those of real films by about 2 eV either way. Silica's is 9.9 eV against a measured 8.9 (Afanas'ev and Stesmans, 2000), and MgO's barriers on GaN are 2.3 eV for holes and 0.1 for electrons, against a measured 1.2 and 2.8 (Supardan and colleagues, 2019)."], "against_photoemission": "This very pair wasn't compared. In the check's SiO₂ on GaN, the barrier for holes is within 0.1 eV of the median of 2 series of measurements (whose values span 1.2 eV). In the check's Si₃N₄ on GaN, the barrier for holes is 0.53 eV above one group's measured value. Nitrogen moves the valence edge, and this design may miss by another amount.", "quench_ps": 13.8, "partly_crystallised": false, "strongest_bragg_peak_of_the_cations": 0.185, "barriers_ev": {"electrons": 3.199, "holes": 0.37}, "r2scan_gap_at_one_k_point_ev": 1.497, "largest_force_left_ev_angstrom": 0.072, "structure_from_learned_potential": {"lattice_angstrom": [[9.567, 5.524, 0.0], [-9.567, 5.524, 0.0], [0.0, 0.0, 47.151]], "sites_fractional": [["Ga", 0.0067, 0.5192, 0.5959], ["Ga", 0.1699, 0.8471, 0.5937], ["Ga", 0.9877, 0.0034, 0.601], ["Ga", 0.1498, 0.3292, 0.5971], ["Ga", 0.329, 0.6736, 0.5963], ["Ga", 0.3318, 0.1712, 0.5973], ["Ga", 0.497, 0.5183, 0.5972], ["Ga", 0.6627, 0.8384, 0.5879], ["Ga", 0.4952, 0.0094, 0.592], ["Ga", 0.6682, 0.3492, 0.5927], ["Ga", 0.8248, 0.6667, 0.5913], ["Ga", 0.8255, 0.1797, 0.5945], ["N", 0.1707, 0.68, 0.5805], ["N", 0.3307, 0.0109, 0.5792], ["N", 0.1593, 0.1653, 0.5844], ["N", 0.3215, 0.4997, 0.5838], ["N", 0.4956, 0.838, 0.5808], ["N", 0.4969, 0.3463, 0.5839], ["N", 0.6617, 0.673, 0.5782], ["N", 0.8307, 0.0085, 0.5816], ["N", 0.6627, 0.1793, 0.58], ["N", 0.8374, 0.5054, 0.5795], ["N", 0.9953, 0.8413, 0.5844], ["N", 0.9952, 0.3455, 0.5817], ["Ga", 0.1671, 0.6678, 0.5397], ["Ga", 0.3327, 0.0016, 0.539], ["Ga", 0.1656, 0.166, 0.5417], ["Ga", 0.3312, 0.4993, 0.5412], ["Ga", 0.4977, 0.833, 0.539], ["Ga", 0.4985, 0.3345, 0.5407], ["Ga", 0.6654, 0.6658, 0.5379], ["Ga", 0.8356, 0.0024, 0.5397], ["Ga", 0.6671, 0.1684, 0.5391], ["Ga", 0.8348, 0.4997, 0.5389], ["Ga", 0.0001, 0.8359, 0.5407], ["Ga", 0.0001, 0.3357, 0.5404], ["N", 0.0, 0.5, 0.5264], ["N", 0.1667, 0.8333, 0.5264], ["N", 0.0, 0.0, 0.5264], ["N", 0.1667, 0.3333, 0.5264], ["N", 0.3333, 0.6667, 0.5264], ["N", 0.3333, 0.1667, 0.5264], ["N", 0.5, 0.5, 0.5264], ["N", 0.6667, 0.8333, 0.5264], ["N", 0.5, 0.0, 0.5264], ["N", 0.6667, 0.3333, 0.5264], ["N", 0.8333, 0.6667, 0.5264], ["N", 0.8333, 0.1667, 0.5264], ["Ga", 0.0, 0.5, 0.4849], ["Ga", 0.1667, 0.8333, 0.4849], ["Ga", 0.0, 0.0, 0.4849], ["Ga", 0.1667, 0.3333, 0.4849], ["Ga", 0.3333, 0.6667, 0.4849], ["Ga", 0.3333, 0.1667, 0.4849], ["Ga", 0.5, 0.5, 0.4849], ["Ga", 0.6667, 0.8333, 0.4849], ["Ga", 0.5, 0.0, 0.4849], ["Ga", 0.6667, 0.3333, 0.4849], ["Ga", 0.8333, 0.6667, 0.4849], ["Ga", 0.8333, 0.1667, 0.4849], ["N", 0.1667, 0.6667, 0.4713], ["N", 0.3333, 1.0, 0.4713], ["N", 0.1667, 0.1667, 0.4713], ["N", 0.3333, 0.5, 0.4713], ["N", 0.5, 0.8333, 0.4713], ["N", 0.5, 0.3333, 0.4713], ["N", 0.6667, 0.6667, 0.4713], ["N", 0.8333, 1.0, 0.4713], ["N", 0.6667, 0.1667, 0.4713], ["N", 0.8333, 0.5, 0.4713], ["N", 0.0, 0.8333, 0.4713], ["N", 1.0, 0.3333, 0.4713], ["Ga", 0.1667, 0.6667, 0.4298], ["Ga", 0.3333, 1.0, 0.4298], ["Ga", 0.1667, 0.1667, 0.4298], ["Ga", 0.3333, 0.5, 0.4298], ["Ga", 0.5, 0.8333, 0.4298], ["Ga", 0.5, 0.3333, 0.4298], ["Ga", 0.6667, 0.6667, 0.4298], ["Ga", 0.8333, 1.0, 0.4298], ["Ga", 0.6667, 0.1667, 0.4298], ["Ga", 0.8333, 0.5, 0.4298], ["Ga", 0.0, 0.8333, 0.4298], ["Ga", 1.0, 0.3333, 0.4298], ["N", 0.0, 0.5, 0.4162], ["N", 0.1667, 0.8333, 0.4162], ["N", 0.0, 0.0, 0.4162], ["N", 0.1667, 0.3333, 0.4162], ["N", 0.3333, 0.6667, 0.4162], ["N", 0.3333, 0.1667, 0.4162], ["N", 0.5, 0.5, 0.4162], ["N", 0.6667, 0.8333, 0.4162], ["N", 0.5, 0.0, 0.4162], ["N", 0.6667, 0.3333, 0.4162], ["N", 0.8333, 0.6667, 0.4162], ["N", 0.8333, 0.1667, 0.4162], ["Ga", 0.0, 0.5, 0.3747], ["Ga", 0.1667, 0.8333, 0.3747], ["Ga", 0.0, 0.0, 0.3747], ["Ga", 0.1667, 0.3333, 0.3747], ["Ga", 0.3333, 0.6667, 0.3747], ["Ga", 0.3333, 0.1667, 0.3747], ["Ga", 0.5, 0.5, 0.3747], ["Ga", 0.6667, 0.8333, 0.3747], ["Ga", 0.5, 0.0, 0.3747], ["Ga", 0.6667, 0.3333, 0.3747], ["Ga", 0.8333, 0.6667, 0.3747], ["Ga", 0.8333, 0.1667, 0.3747], ["N", 0.1667, 0.6667, 0.3612], ["N", 0.3333, 1.0, 0.3612], ["N", 0.1667, 0.1667, 0.3612], ["N", 0.3333, 0.5, 0.3612], ["N", 0.5, 0.8333, 0.3612], ["N", 0.5, 0.3333, 0.3612], ["N", 0.6667, 0.6667, 0.3612], ["N", 0.8333, 1.0, 0.3612], ["N", 0.6667, 0.1667, 0.3612], ["N", 0.8333, 0.5, 0.3612], ["N", 0.0, 0.8333, 0.3612], ["N", 1.0, 0.3333, 0.3612], ["H", 0.3333, 1.0, 0.3395], ["H", 0.1667, 0.1667, 0.3395], ["H", 0.3333, 0.5, 0.3395], ["H", 0.5, 0.8333, 0.3395], ["H", 0.6667, 0.6667, 0.3395], ["H", 0.6667, 0.1667, 0.3395], ["H", 0.8333, 0.5, 0.3395], ["H", 0.0, 0.8333, 0.3395], ["H", 1.0, 0.3333, 0.3395], ["Ga", 0.0003, 0.496, 0.9993], ["Ga", 0.171, 0.8288, 0.0019], ["Ga", 0.0056, 0.998, 0.0019], ["Ga", 0.1679, 0.3249, 0.0006], ["Ga", 0.3319, 0.6608, 0.9997], ["Ga", 0.3388, 0.1598, 0.0027], ["Ga", 0.5075, 0.4967, 0.0022], ["Ga", 0.6637, 0.8217, 0.997], ["Ga", 0.5006, 0.9984, 0.0007], ["Ga", 0.6784, 0.3405, 0.9967], ["Ga", 0.8418, 0.6695, 0.0063], ["Ga", 0.8344, 0.1625, 0.998], ["N", 0.1666, 0.6596, 0.0138], ["N", 0.3367, 0.9932, 0.0155], ["N", 0.1708, 0.1614, 0.0153], ["N", 0.337, 0.4951, 0.0125], ["N", 0.502, 0.8309, 0.0118], ["N", 0.5074, 0.3302, 0.0132], ["N", 0.6679, 0.6657, 0.0153], ["N", 0.8326, 0.9922, 0.0108], ["N", 0.6688, 0.1681, 0.0115], ["N", 0.8379, 0.4975, 0.0154], ["N", 0.01, 0.8385, 0.0163], ["N", 0.0012, 0.3271, 0.0128], ["Ga", 0.1659, 0.6651, 0.0551], ["Ga", 0.3336, 0.9988, 0.0561], ["Ga", 0.167, 0.166, 0.056], ["Ga", 0.3336, 0.4993, 0.0549], ["Ga", 0.5005, 0.8331, 0.0544], ["Ga", 0.5022, 0.3332, 0.055], ["Ga", 0.6662, 0.6674, 0.056], ["Ga", 0.8326, 0.9987, 0.0541], ["Ga", 0.6672, 0.1679, 0.0541], ["Ga", 0.8337, 0.498, 0.0558], ["Ga", 0.0021, 0.835, 0.0567], ["Ga", 0.9998, 0.3324, 0.0545], ["N", 0.0, 0.5, 0.0687], ["N", 0.1667, 0.8333, 0.0687], ["N", 0.0, 0.0, 0.0687], ["N", 0.1667, 0.3333, 0.0687], ["N", 0.3333, 0.6667, 0.0687], ["N", 0.3333, 0.1667, 0.0687], ["N", 0.5, 0.5, 0.0687], ["N", 0.6667, 0.8333, 0.0687], ["N", 0.5, 0.0, 0.0687], ["N", 0.6667, 0.3333, 0.0687], ["N", 0.8333, 0.6667, 0.0687], ["N", 0.8333, 0.1667, 0.0687], ["Ga", 0.0, 0.5, 0.1102], ["Ga", 0.1667, 0.8333, 0.1102], ["Ga", 0.0, 0.0, 0.1102], ["Ga", 0.1667, 0.3333, 0.1102], ["Ga", 0.3333, 0.6667, 0.1102], ["Ga", 0.3333, 0.1667, 0.1102], ["Ga", 0.5, 0.5, 0.1102], ["Ga", 0.6667, 0.8333, 0.1102], ["Ga", 0.5, 0.0, 0.1102], ["Ga", 0.6667, 0.3333, 0.1102], ["Ga", 0.8333, 0.6667, 0.1102], ["Ga", 0.8333, 0.1667, 0.1102], ["N", 0.1667, 0.6667, 0.1237], ["N", 0.3333, 1.0, 0.1237], ["N", 0.1667, 0.1667, 0.1237], ["N", 0.3333, 0.5, 0.1237], ["N", 0.5, 0.8333, 0.1237], ["N", 0.5, 0.3333, 0.1237], ["N", 0.6667, 0.6667, 0.1237], ["N", 0.8333, 1.0, 0.1237], ["N", 0.6667, 0.1667, 0.1237], ["N", 0.8333, 0.5, 0.1237], ["N", 0.0, 0.8333, 0.1237], ["N", 1.0, 0.3333, 0.1237], ["Ga", 0.1667, 0.6667, 0.1652], ["Ga", 0.3333, 1.0, 0.1652], ["Ga", 0.1667, 0.1667, 0.1652], ["Ga", 0.3333, 0.5, 0.1652], ["Ga", 0.5, 0.8333, 0.1652], ["Ga", 0.5, 0.3333, 0.1652], ["Ga", 0.6667, 0.6667, 0.1652], ["Ga", 0.8333, 1.0, 0.1652], ["Ga", 0.6667, 0.1667, 0.1652], ["Ga", 0.8333, 0.5, 0.1652], ["Ga", 0.0, 0.8333, 0.1652], ["Ga", 1.0, 0.3333, 0.1652], ["N", 0.0, 0.5, 0.1788], ["N", 0.1667, 0.8333, 0.1788], ["N", 0.0, 0.0, 0.1788], ["N", 0.1667, 0.3333, 0.1788], ["N", 0.3333, 0.6667, 0.1788], ["N", 0.3333, 0.1667, 0.1788], ["N", 0.5, 0.5, 0.1788], ["N", 0.6667, 0.8333, 0.1788], ["N", 0.5, 0.0, 0.1788], ["N", 0.6667, 0.3333, 0.1788], ["N", 0.8333, 0.6667, 0.1788], ["N", 0.8333, 0.1667, 0.1788], ["Ga", 0.0, 0.5, 0.2203], ["Ga", 0.1667, 0.8333, 0.2203], ["Ga", 0.0, 0.0, 0.2203], ["Ga", 0.1667, 0.3333, 0.2203], ["Ga", 0.3333, 0.6667, 0.2203], ["Ga", 0.3333, 0.1667, 0.2203], ["Ga", 0.5, 0.5, 0.2203], ["Ga", 0.6667, 0.8333, 0.2203], ["Ga", 0.5, 0.0, 0.2203], ["Ga", 0.6667, 0.3333, 0.2203], ["Ga", 0.8333, 0.6667, 0.2203], ["Ga", 0.8333, 0.1667, 0.2203], ["N", 0.1667, 0.6667, 0.2339], ["N", 0.3333, 1.0, 0.2339], ["N", 0.1667, 0.1667, 0.2339], ["N", 0.3333, 0.5, 0.2339], ["N", 0.5, 0.8333, 0.2339], ["N", 0.5, 0.3333, 0.2339], ["N", 0.6667, 0.6667, 0.2339], ["N", 0.8333, 1.0, 0.2339], ["N", 0.6667, 0.1667, 0.2339], ["N", 0.8333, 0.5, 0.2339], ["N", 0.0, 0.8333, 0.2339], ["N", 1.0, 0.3333, 0.2339], ["H", 0.3333, 1.0, 0.2555], ["H", 0.1667, 0.1667, 0.2555], ["H", 0.3333, 0.5, 0.2555], ["H", 0.5, 0.8333, 0.2555], ["H", 0.6667, 0.6667, 0.2555], ["H", 0.6667, 0.1667, 0.2555], ["H", 0.8333, 0.5, 0.2555], ["H", 0.0, 0.8333, 0.2555], ["H", 1.0, 0.3333, 0.2555], ["N", 0.7959, 0.282, 0.7327], ["O", 0.3598, 0.4002, 0.8755], ["N", 0.5558, 0.9097, 0.8316], ["N", 0.9222, 0.3538, 0.6869], ["B", 0.2699, 0.8973, 0.6933], ["B", 0.9099, 0.3663, 0.8919], ["B", 0.452, 0.4453, 0.6946], ["O", 0.8884, 0.6965, 0.7892], ["N", 0.9071, 0.4809, 0.7761], ["O", 0.0192, 0.6211, 0.8255], ["Si", 0.317, 0.1467, 0.7871], ["B", 0.4287, 0.9031, 0.8418], ["N", 0.1109, 0.2, 0.7403], ["B", 0.036, 0.8728, 0.884], ["N", 0.3012, 0.144, 0.8209], ["O", 0.0214, 0.5347, 0.7238], ["Si", 0.3209, 0.8878, 0.7893], ["O", 0.6042, 0.8305, 0.8764], ["Si", 0.7925, 0.9056, 0.6625], ["Si", 0.0108, 0.8157, 0.9521], ["O", 0.6746, 0.1987, 0.7791], ["O", 0.3717, 0.082, 0.8661], ["Si", 0.0843, 0.3282, 0.8041], ["Si", 0.1903, 0.7284, 0.6476], ["Si", 0.5721, 0.6338, 0.9394], ["O", 0.6291, 0.8887, 0.6502], ["N", 0.3661, 0.0222, 0.9178], ["Si", 0.3304, 0.484, 0.8506], ["N", 0.4084, 0.7779, 0.9187], ["O", 0.6004, 0.7333, 0.741], ["O", 0.2552, 0.9162, 0.7218], ["N", 0.5391, 0.6281, 0.6327], ["N", 0.7104, 0.638, 0.9205], ["O", 0.7955, 0.1304, 0.9603], ["O", 0.1644, 0.7498, 0.7824], ["B", 0.0416, 0.4762, 0.7002], ["O", 0.6675, 0.3619, 0.6907], ["O", 0.1467, 0.3816, 0.9019], ["N", 0.4733, 0.8763, 0.781], ["N", 0.8612, 0.695, 0.9677], ["O", 0.1755, 0.5186, 0.6924], ["Si", 0.5105, 0.8085, 0.751], ["B", 0.2088, 0.2898, 0.7598], ["Si", 0.9623, 0.6232, 0.8571], ["B", 0.3675, 0.0563, 0.9475], ["N", 0.1655, 0.4119, 0.8356], ["O", 0.61, 0.7693, 0.9586], ["B", 0.5241, 0.6022, 0.8053], ["N", 0.0596, 0.1447, 0.8804], ["Si", 0.0011, 0.6444, 0.7922], ["B", 0.5893, 0.9315, 0.802], ["O", 0.0656, 0.2679, 0.6325], ["N", 0.2532, 0.2253, 0.9165], ["Si", 0.7819, 0.1404, 0.9268], ["N", 0.3827, 0.0086, 0.6777], ["N", 0.743, 0.5796, 0.6262], ["N", 0.9673, 0.4883, 0.8722], ["B", 0.0001, 0.1603, 0.7261], ["B", 0.7313, 0.4688, 0.8376], ["B", 0.3184, 0.5507, 0.7684], ["N", 0.3382, 0.6478, 0.7443], ["B", 0.0504, 0.2661, 0.8868], ["Si", 0.6421, 0.0522, 0.6477], ["O", 0.2345, 0.8827, 0.6327], ["N", 0.8799, 0.1289, 0.7119], ["N", 0.6013, 0.5623, 0.6987], ["N", 0.8067, 0.1539, 0.6346], ["B", 0.509, 0.0866, 0.6944], ["N", 0.3243, 0.1348, 0.9632], ["Si", 0.7965, 0.3366, 0.7977], ["Si", 0.864, 0.0185, 0.814], ["B", 0.3771, 0.0234, 0.645], ["O", 0.9664, 0.7536, 0.9196], ["N", 0.7504, 0.885, 0.6986], ["O", 0.4487, 0.995, 0.9603], ["O", 0.3544, 0.4518, 0.7125], ["N", 0.5004, 0.0279, 0.6308], ["Si", 0.0021, 0.3867, 0.848], ["Si", 0.8624, 0.557, 0.6455], ["O", 0.8637, 0.6035, 0.6785], ["O", 0.6663, 0.6737, 0.8015], ["O", 0.5728, 0.5161, 0.9626], ["N", 0.6443, 0.9789, 0.7363], ["Si", 0.6496, 0.1383, 0.7461], ["O", 0.4642, 0.5314, 0.8295], ["Si", 0.3003, 0.3957, 0.9077], ["Si", 0.4375, 0.763, 0.8838], ["Si", 0.3214, 0.5801, 0.7102], ["O", 0.8873, 0.8891, 0.806], ["Si", 0.7295, 0.5225, 0.7001], ["O", 0.1602, 0.2682, 0.9638], ["N", 0.3226, 0.6939, 0.6373], ["B", 0.3334, 0.0571, 0.8372], ["O", 0.3182, 0.2674, 0.7681], ["Si", 0.7586, 0.3065, 0.6734], ["O", 0.1505, 0.8219, 0.9629], ["O", 0.0443, 0.9885, 0.9567], ["Si", 0.4651, 0.9495, 0.9266], ["N", 0.3334, 0.0253, 0.7684], ["O", 0.7921, 0.5789, 0.8541], ["N", 0.9295, 0.3271, 0.8149], ["N", 0.3511, 0.1444, 0.6366], ["N", 0.4121, 0.3447, 0.6739], ["B", 0.841, 0.7477, 0.9087], ["O", 0.7622, 0.7513, 0.6575], ["O", 0.7885, 0.5371, 0.732], ["O", 0.7272, 0.9877, 0.7943], ["N", 0.6449, 0.1311, 0.6795], ["N", 0.7286, 0.3976, 0.9561], ["B", 0.3049, 0.0326, 0.8913], ["O", 0.9759, 0.4561, 0.961], ["B", 0.6562, 0.9113, 0.8522], ["N", 0.4989, 0.103, 0.7257], ["O", 0.3453, 0.6194, 0.8673], ["N", 0.8922, 0.855, 0.8871], ["N", 0.9301, 0.017, 0.6424], ["B", 0.1601, 0.126, 0.8953], ["N", 0.8502, 0.3206, 0.9192], ["Si", 0.8884, 0.0063, 0.8812], ["N", 0.9313, 0.2668, 0.8749], ["N", 0.0278, 0.6102, 0.6335], ["N", 0.3463, 0.9403, 0.8241], ["B", 0.6752, 0.6478, 0.6394], ["N", 0.6973, 0.3675, 0.8204], ["O", 0.6203, 0.0523, 0.9165], ["B", 0.8107, 0.7519, 0.7991], ["O", 0.8375, 0.0479, 0.9102], ["O", 0.4389, 0.6073, 0.7846], ["B", 0.7507, 0.9916, 0.7167], ["B", 0.8653, 0.2538, 0.7105], ["N", 0.1581, 0.9972, 0.8922], ["O", 0.1854, 0.7682, 0.6811], ["O", 0.0545, 0.7783, 0.8682], ["B", 0.3608, 0.0197, 0.7377], ["N", 0.1968, 0.4046, 0.7747], ["N", 0.4611, 0.701, 0.6894], ["Si", 0.8748, 0.4599, 0.7414], ["Si", 0.1948, 0.1568, 0.9498], ["B", 0.9401, 0.1545, 0.6388], ["O", 0.3006, 0.6422, 0.9617], ["Si", 0.7354, 0.5521, 0.9507], ["B", 0.3793, 0.2459, 0.656], ["N", 0.8048, 0.9931, 0.8488], ["O", 0.3913, 0.8667, 0.8693], ["Si", 0.6124, 0.7184, 0.7068], ["N", 0.4047, 0.5523, 0.9257], ["Si", 0.4697, 0.7134, 0.6527], ["B", 0.856, 0.3966, 0.9462], ["O", 0.778, 0.3815, 0.6422], ["O", 0.0127, 0.1547, 0.8038], ["B", 0.3607, 0.655, 0.9369]]}, "structure_after_r2scan": {"lattice_angstrom": [[9.567, 5.524, 0.0], [-9.567, 5.524, 0.0], [0.0, 0.0, 47.151]], "sites_fractional": [["Ga", 0.0096, 0.5155, 0.5951], ["Ga", 0.1727, 0.8426, 0.5942], ["Ga", 0.9905, 0.9992, 0.6012], ["Ga", 0.1504, 0.3239, 0.597], ["Ga", 0.3318, 0.6704, 0.5961], ["Ga", 0.3343, 0.1658, 0.5978], ["Ga", 0.494, 0.5102, 0.5969], ["Ga", 0.6669, 0.8377, 0.5881], ["Ga", 0.4987, 0.0074, 0.5921], ["Ga", 0.6722, 0.3548, 0.5958], ["Ga", 0.8269, 0.6611, 0.5922], ["Ga", 0.8258, 0.1765, 0.5952], ["N", 0.1739, 0.6774, 0.5802], ["N", 0.3326, 0.0066, 0.5794], ["N", 0.1622, 0.1615, 0.5842], ["N", 0.3214, 0.496, 0.5833], ["N", 0.4987, 0.8349, 0.5805], ["N", 0.4976, 0.3422, 0.5838], ["N", 0.6643, 0.6701, 0.5792], ["N", 0.8344, 0.0075, 0.5814], ["N", 0.6649, 0.181, 0.5809], ["N", 0.8413, 0.5037, 0.5791], ["N", 0.9971, 0.8364, 0.5847], ["N", 0.9961, 0.341, 0.5817], ["Ga", 0.1675, 0.6677, 0.5396], ["Ga", 0.333, 0.0013, 0.5392], ["Ga", 0.1663, 0.1655, 0.5419], ["Ga", 0.331, 0.4987, 0.5411], ["Ga", 0.4981, 0.8328, 0.5391], ["Ga", 0.4994, 0.3339, 0.5412], ["Ga", 0.6659, 0.6656, 0.5386], ["Ga", 0.8361, 0.0027, 0.5398], ["Ga", 0.6675, 0.1697, 0.54], ["Ga", 0.8345, 0.4989, 0.5389], ["Ga", 0.0002, 0.8352, 0.5411], ["Ga", 0.9999, 0.3351, 0.5405], ["N", 0.0, 0.5, 0.5264], ["N", 0.1667, 0.8333, 0.5264], ["N", 0.0, 0.0, 0.5264], ["N", 0.1667, 0.3333, 0.5264], ["N", 0.3333, 0.6667, 0.5264], ["N", 0.3333, 0.1667, 0.5264], ["N", 0.5, 0.5, 0.5264], ["N", 0.6667, 0.8333, 0.5264], ["N", 0.5, 0.0, 0.5264], ["N", 0.6667, 0.3333, 0.5264], ["N", 0.8333, 0.6667, 0.5264], ["N", 0.8333, 0.1667, 0.5264], ["Ga", 0.0, 0.5, 0.4849], ["Ga", 0.1667, 0.8333, 0.4849], ["Ga", 0.0, 0.0, 0.4849], ["Ga", 0.1667, 0.3333, 0.4849], ["Ga", 0.3333, 0.6667, 0.4849], ["Ga", 0.3333, 0.1667, 0.4849], ["Ga", 0.5, 0.5, 0.4849], ["Ga", 0.6667, 0.8333, 0.4849], ["Ga", 0.5, 0.0, 0.4849], ["Ga", 0.6667, 0.3333, 0.4849], ["Ga", 0.8333, 0.6667, 0.4849], ["Ga", 0.8333, 0.1667, 0.4849], ["N", 0.1667, 0.6667, 0.4713], ["N", 0.3333, 1.0, 0.4713], ["N", 0.1667, 0.1667, 0.4713], ["N", 0.3333, 0.5, 0.4713], ["N", 0.5, 0.8333, 0.4713], ["N", 0.5, 0.3333, 0.4713], ["N", 0.6667, 0.6667, 0.4713], ["N", 0.8333, 1.0, 0.4713], ["N", 0.6667, 0.1667, 0.4713], ["N", 0.8333, 0.5, 0.4713], ["N", 0.0, 0.8333, 0.4713], ["N", 1.0, 0.3333, 0.4713], ["Ga", 0.1667, 0.6667, 0.4298], ["Ga", 0.3333, 1.0, 0.4298], ["Ga", 0.1667, 0.1667, 0.4298], ["Ga", 0.3333, 0.5, 0.4298], ["Ga", 0.5, 0.8333, 0.4298], ["Ga", 0.5, 0.3333, 0.4298], ["Ga", 0.6667, 0.6667, 0.4298], ["Ga", 0.8333, 1.0, 0.4298], ["Ga", 0.6667, 0.1667, 0.4298], ["Ga", 0.8333, 0.5, 0.4298], ["Ga", 0.0, 0.8333, 0.4298], ["Ga", 1.0, 0.3333, 0.4298], ["N", 0.0, 0.5, 0.4162], ["N", 0.1667, 0.8333, 0.4162], ["N", 0.0, 0.0, 0.4162], ["N", 0.1667, 0.3333, 0.4162], ["N", 0.3333, 0.6667, 0.4162], ["N", 0.3333, 0.1667, 0.4162], ["N", 0.5, 0.5, 0.4162], ["N", 0.6667, 0.8333, 0.4162], ["N", 0.5, 0.0, 0.4162], ["N", 0.6667, 0.3333, 0.4162], ["N", 0.8333, 0.6667, 0.4162], ["N", 0.8333, 0.1667, 0.4162], ["Ga", 0.0, 0.5, 0.3747], ["Ga", 0.1667, 0.8333, 0.3747], ["Ga", 0.0, 0.0, 0.3747], ["Ga", 0.1667, 0.3333, 0.3747], ["Ga", 0.3333, 0.6667, 0.3747], ["Ga", 0.3333, 0.1667, 0.3747], ["Ga", 0.5, 0.5, 0.3747], ["Ga", 0.6667, 0.8333, 0.3747], ["Ga", 0.5, 0.0, 0.3747], ["Ga", 0.6667, 0.3333, 0.3747], ["Ga", 0.8333, 0.6667, 0.3747], ["Ga", 0.8333, 0.1667, 0.3747], ["N", 0.1667, 0.6667, 0.3612], ["N", 0.3333, 1.0, 0.3612], ["N", 0.1667, 0.1667, 0.3612], ["N", 0.3333, 0.5, 0.3612], ["N", 0.5, 0.8333, 0.3612], ["N", 0.5, 0.3333, 0.3612], ["N", 0.6667, 0.6667, 0.3612], ["N", 0.8333, 1.0, 0.3612], ["N", 0.6667, 0.1667, 0.3612], ["N", 0.8333, 0.5, 0.3612], ["N", 0.0, 0.8333, 0.3612], ["N", 1.0, 0.3333, 0.3612], ["H", 0.3333, 1.0, 0.3395], ["H", 0.1667, 0.1667, 0.3395], ["H", 0.3333, 0.5, 0.3395], ["H", 0.5, 0.8333, 0.3395], ["H", 0.6667, 0.6667, 0.3395], ["H", 0.6667, 0.1667, 0.3395], ["H", 0.8333, 0.5, 0.3395], ["H", 0.0, 0.8333, 0.3395], ["H", 1.0, 0.3333, 0.3395], ["Ga", 0.9979, 0.4941, 0.9989], ["Ga", 0.1678, 0.8273, 0.0014], ["Ga", 0.0036, 0.9965, 0.0011], ["Ga", 0.1654, 0.3233, 0.0004], ["Ga", 0.3296, 0.6603, 0.999], ["Ga", 0.3362, 0.1585, 0.0022], ["Ga", 0.5053, 0.496, 0.002], ["Ga", 0.6607, 0.8199, 0.9967], ["Ga", 0.4983, 0.9973, 0.9996], ["Ga", 0.6763, 0.3399, 0.9965], ["Ga", 0.8388, 0.6678, 0.006], ["Ga", 0.8315, 0.1609, 0.9972], ["N", 0.1644, 0.6585, 0.0137], ["N", 0.3346, 0.9917, 0.0151], ["N", 0.1687, 0.1597, 0.0153], ["N", 0.3348, 0.4943, 0.0123], ["N", 0.4997, 0.8302, 0.0117], ["N", 0.5053, 0.3292, 0.0131], ["N", 0.6653, 0.6645, 0.0154], ["N", 0.8306, 0.9913, 0.0107], ["N", 0.6665, 0.1668, 0.0114], ["N", 0.8362, 0.4965, 0.0153], ["N", 0.0075, 0.8371, 0.0161], ["N", 0.9987, 0.3253, 0.0127], ["Ga", 0.1656, 0.665, 0.0548], ["Ga", 0.3335, 0.9986, 0.0557], ["Ga", 0.1667, 0.1657, 0.0558], ["Ga", 0.3333, 0.4993, 0.0546], ["Ga", 0.5001, 0.8332, 0.054], ["Ga", 0.5019, 0.3329, 0.0548], ["Ga", 0.6659, 0.6674, 0.0559], ["Ga", 0.8324, 0.9986, 0.0538], ["Ga", 0.6667, 0.1676, 0.0537], ["Ga", 0.8336, 0.498, 0.0556], ["Ga", 0.002, 0.8351, 0.0564], ["Ga", 0.9993, 0.3321, 0.0542], ["N", 0.0, 0.5, 0.0687], ["N", 0.1667, 0.8333, 0.0687], ["N", 0.0, 0.0, 0.0687], ["N", 0.1667, 0.3333, 0.0687], ["N", 0.3333, 0.6667, 0.0687], ["N", 0.3333, 0.1667, 0.0687], ["N", 0.5, 0.5, 0.0687], ["N", 0.6667, 0.8333, 0.0687], ["N", 0.5, 0.0, 0.0687], ["N", 0.6667, 0.3333, 0.0687], ["N", 0.8333, 0.6667, 0.0687], ["N", 0.8333, 0.1667, 0.0687], ["Ga", 0.0, 0.5, 0.1102], ["Ga", 0.1667, 0.8333, 0.1102], ["Ga", 0.0, 0.0, 0.1102], ["Ga", 0.1667, 0.3333, 0.1102], ["Ga", 0.3333, 0.6667, 0.1102], ["Ga", 0.3333, 0.1667, 0.1102], ["Ga", 0.5, 0.5, 0.1102], ["Ga", 0.6667, 0.8333, 0.1102], ["Ga", 0.5, 0.0, 0.1102], ["Ga", 0.6667, 0.3333, 0.1102], ["Ga", 0.8333, 0.6667, 0.1102], ["Ga", 0.8333, 0.1667, 0.1102], ["N", 0.1667, 0.6667, 0.1237], ["N", 0.3333, 1.0, 0.1237], ["N", 0.1667, 0.1667, 0.1237], ["N", 0.3333, 0.5, 0.1237], ["N", 0.5, 0.8333, 0.1237], ["N", 0.5, 0.3333, 0.1237], ["N", 0.6667, 0.6667, 0.1237], ["N", 0.8333, 1.0, 0.1237], ["N", 0.6667, 0.1667, 0.1237], ["N", 0.8333, 0.5, 0.1237], ["N", 0.0, 0.8333, 0.1237], ["N", 1.0, 0.3333, 0.1237], ["Ga", 0.1667, 0.6667, 0.1652], ["Ga", 0.3333, 1.0, 0.1652], ["Ga", 0.1667, 0.1667, 0.1652], ["Ga", 0.3333, 0.5, 0.1652], ["Ga", 0.5, 0.8333, 0.1652], ["Ga", 0.5, 0.3333, 0.1652], ["Ga", 0.6667, 0.6667, 0.1652], ["Ga", 0.8333, 1.0, 0.1652], ["Ga", 0.6667, 0.1667, 0.1652], ["Ga", 0.8333, 0.5, 0.1652], ["Ga", 0.0, 0.8333, 0.1652], ["Ga", 1.0, 0.3333, 0.1652], ["N", 0.0, 0.5, 0.1788], ["N", 0.1667, 0.8333, 0.1788], ["N", 0.0, 0.0, 0.1788], ["N", 0.1667, 0.3333, 0.1788], ["N", 0.3333, 0.6667, 0.1788], ["N", 0.3333, 0.1667, 0.1788], ["N", 0.5, 0.5, 0.1788], ["N", 0.6667, 0.8333, 0.1788], ["N", 0.5, 0.0, 0.1788], ["N", 0.6667, 0.3333, 0.1788], ["N", 0.8333, 0.6667, 0.1788], ["N", 0.8333, 0.1667, 0.1788], ["Ga", 0.0, 0.5, 0.2203], ["Ga", 0.1667, 0.8333, 0.2203], ["Ga", 0.0, 0.0, 0.2203], ["Ga", 0.1667, 0.3333, 0.2203], ["Ga", 0.3333, 0.6667, 0.2203], ["Ga", 0.3333, 0.1667, 0.2203], ["Ga", 0.5, 0.5, 0.2203], ["Ga", 0.6667, 0.8333, 0.2203], ["Ga", 0.5, 0.0, 0.2203], ["Ga", 0.6667, 0.3333, 0.2203], ["Ga", 0.8333, 0.6667, 0.2203], ["Ga", 0.8333, 0.1667, 0.2203], ["N", 0.1667, 0.6667, 0.2339], ["N", 0.3333, 1.0, 0.2339], ["N", 0.1667, 0.1667, 0.2339], ["N", 0.3333, 0.5, 0.2339], ["N", 0.5, 0.8333, 0.2339], ["N", 0.5, 0.3333, 0.2339], ["N", 0.6667, 0.6667, 0.2339], ["N", 0.8333, 1.0, 0.2339], ["N", 0.6667, 0.1667, 0.2339], ["N", 0.8333, 0.5, 0.2339], ["N", 0.0, 0.8333, 0.2339], ["N", 1.0, 0.3333, 0.2339], ["H", 0.3333, 1.0, 0.2555], ["H", 0.1667, 0.1667, 0.2555], ["H", 0.3333, 0.5, 0.2555], ["H", 0.5, 0.8333, 0.2555], ["H", 0.6667, 0.6667, 0.2555], ["H", 0.6667, 0.1667, 0.2555], ["H", 0.8333, 0.5, 0.2555], ["H", 0.0, 0.8333, 0.2555], ["H", 1.0, 0.3333, 0.2555], ["N", 0.8018, 0.2591, 0.7323], ["O", 0.3538, 0.3953, 0.8757], ["N", 0.5492, 0.9005, 0.8306], ["N", 0.926, 0.3279, 0.6861], ["B", 0.2739, 0.8817, 0.6931], ["B", 0.9029, 0.3626, 0.891], ["B", 0.4516, 0.423, 0.6962], ["O", 0.8818, 0.6849, 0.7864], ["N", 0.9057, 0.4672, 0.7751], ["O", 0.0112, 0.6159, 0.8239], ["Si", 0.3192, 0.1388, 0.7857], ["B", 0.4218, 0.8934, 0.8406], ["N", 0.1129, 0.1918, 0.7395], ["B", 0.0257, 0.8664, 0.8831], ["N", 0.2985, 0.1352, 0.8195], ["O", 0.0228, 0.5105, 0.7226], ["Si", 0.3162, 0.8757, 0.788], ["O", 0.5992, 0.8265, 0.8758], ["Si", 0.795, 0.8852, 0.6621], ["Si", 0.0028, 0.8105, 0.9514], ["O", 0.6744, 0.1837, 0.7781], ["O", 0.359, 0.0686, 0.865], ["Si", 0.0804, 0.3161, 0.8038], ["Si", 0.1929, 0.7146, 0.6475], ["Si", 0.5625, 0.6282, 0.9391], ["O", 0.6304, 0.867, 0.6491], ["N", 0.3577, 0.0173, 0.9172], ["Si", 0.3253, 0.4768, 0.8503], ["N", 0.4032, 0.7733, 0.9181], ["O", 0.5981, 0.7112, 0.7408], ["O", 0.2595, 0.9002, 0.7215], ["N", 0.5328, 0.5991, 0.634], ["N", 0.7009, 0.6336, 0.9204], ["O", 0.7846, 0.1258, 0.9599], ["O", 0.1593, 0.739, 0.7808], ["B", 0.0438, 0.4517, 0.6991], ["O", 0.6727, 0.3408, 0.6882], ["O", 0.1381, 0.375, 0.9019], ["N", 0.4699, 0.8657, 0.7797], ["N", 0.8532, 0.6933, 0.9676], ["O", 0.1788, 0.4965, 0.6915], ["Si", 0.5092, 0.7901, 0.7508], ["B", 0.2101, 0.2809, 0.7592], ["Si", 0.9529, 0.6159, 0.8553], ["B", 0.3609, 0.052, 0.9468], ["N", 0.16, 0.4021, 0.8355], ["O", 0.6008, 0.7627, 0.959], ["B", 0.5201, 0.5928, 0.8053], ["N", 0.0513, 0.1382, 0.8801], ["Si", 0.995, 0.633, 0.7902], ["B", 0.5839, 0.92, 0.801], ["O", 0.0652, 0.2555, 0.6319], ["N", 0.2434, 0.2184, 0.9162], ["Si", 0.7748, 0.1373, 0.926], ["N", 0.3852, 0.9935, 0.6775], ["N", 0.7352, 0.5485, 0.6256], ["N", 0.9598, 0.4827, 0.8709], ["B", 0.0022, 0.1386, 0.7248], ["B", 0.7229, 0.4571, 0.8355], ["B", 0.3154, 0.5395, 0.7684], ["N", 0.3361, 0.633, 0.7437], ["B", 0.0425, 0.2593, 0.8866], ["Si", 0.6409, 0.0301, 0.6476], ["O", 0.2362, 0.8687, 0.6326], ["N", 0.88, 0.1023, 0.7107], ["N", 0.602, 0.5402, 0.6978], ["N", 0.8056, 0.1381, 0.6349], ["B", 0.5124, 0.069, 0.6942], ["N", 0.3188, 0.1307, 0.9629], ["Si", 0.7927, 0.3238, 0.7968], ["Si", 0.859, 0.0053, 0.8134], ["B", 0.3802, 0.0095, 0.6451], ["O", 0.9556, 0.7451, 0.9195], ["N", 0.7502, 0.8587, 0.6978], ["O", 0.4427, 0.9899, 0.9597], ["O", 0.3608, 0.4386, 0.7145], ["N", 0.5011, 0.0101, 0.6308], ["Si", 0.9955, 0.3779, 0.8474], ["Si", 0.8647, 0.5385, 0.6452], ["O", 0.8646, 0.586, 0.6777], ["O", 0.6617, 0.6593, 0.8013], ["O", 0.5662, 0.5122, 0.9627], ["N", 0.646, 0.9569, 0.7357], ["Si", 0.6527, 0.1181, 0.7456], ["O", 0.4582, 0.5206, 0.8292], ["Si", 0.2914, 0.3896, 0.9075], ["Si", 0.4323, 0.7578, 0.8829], ["Si", 0.3216, 0.5617, 0.7103], ["O", 0.8817, 0.8739, 0.8067], ["Si", 0.7295, 0.4984, 0.6988], ["O", 0.1532, 0.2614, 0.9641], ["N", 0.3239, 0.6787, 0.6371], ["B", 0.3248, 0.0449, 0.8359], ["O", 0.3206, 0.2601, 0.767], ["Si", 0.765, 0.2822, 0.6717], ["O", 0.1414, 0.8159, 0.9628], ["O", 0.0385, 0.9839, 0.9568], ["Si", 0.4581, 0.9457, 0.9255], ["N", 0.3337, 0.0157, 0.7673], ["O", 0.7822, 0.5687, 0.8517], ["N", 0.9263, 0.3168, 0.8143], ["N", 0.3543, 0.1306, 0.6365], ["N", 0.4037, 0.3137, 0.6773], ["B", 0.8314, 0.7423, 0.9083], ["O", 0.7709, 0.7362, 0.6531], ["O", 0.7872, 0.5106, 0.7306], ["O", 0.7219, 0.9716, 0.7935], ["N", 0.6474, 0.1083, 0.6794], ["N", 0.7254, 0.3971, 0.956], ["B", 0.2945, 0.0242, 0.8904], ["O", 0.9698, 0.45, 0.9611], ["B", 0.6496, 0.9047, 0.8512], ["N", 0.5034, 0.086, 0.7253], ["O", 0.3408, 0.6135, 0.8666], ["N", 0.8831, 0.8498, 0.8873], ["N", 0.9313, 0.0048, 0.6425], ["B", 0.1504, 0.118, 0.895], ["N", 0.8445, 0.3178, 0.9188], ["Si", 0.8794, 0.0013, 0.8807], ["N", 0.9242, 0.2613, 0.8749], ["N", 0.0303, 0.5989, 0.6331], ["N", 0.3376, 0.9273, 0.823], ["B", 0.6709, 0.6219, 0.6391], ["N", 0.6918, 0.354, 0.8189], ["O", 0.613, 0.0515, 0.9156], ["B", 0.8055, 0.7385, 0.7982], ["O", 0.8284, 0.0414, 0.9102], ["O", 0.4367, 0.6046, 0.7848], ["B", 0.7518, 0.9669, 0.7161], ["B", 0.8674, 0.2284, 0.7099], ["N", 0.148, 0.9889, 0.8922], ["O", 0.1894, 0.7519, 0.6809], ["O", 0.0405, 0.7702, 0.8673], ["B", 0.3645, 0.0068, 0.7371], ["N", 0.1969, 0.3932, 0.7748], ["N", 0.4615, 0.6807, 0.6892], ["Si", 0.8766, 0.4372, 0.7404], ["Si", 0.1885, 0.1519, 0.9493], ["B", 0.9409, 0.1418, 0.6389], ["O", 0.2919, 0.6414, 0.9614], ["Si", 0.7287, 0.5498, 0.9502], ["B", 0.3765, 0.224, 0.6577], ["N", 0.7984, 0.9867, 0.848], ["O", 0.387, 0.862, 0.8685], ["Si", 0.6109, 0.695, 0.7069], ["N", 0.3941, 0.5456, 0.9262], ["Si", 0.4676, 0.6904, 0.6528], ["B", 0.851, 0.3929, 0.9458], ["O", 0.788, 0.3648, 0.6409], ["O", 0.0068, 0.1421, 0.8031], ["B", 0.352, 0.6514, 0.9365]]}, "definitions": "The barrier for holes is the channel's valence edge less the insulator's, and that for electrons is the insulator's conduction edge less the channel's. By our own rule, the glass's valence edge passes over one filled level for every 20 anions, which in oxides usually puts it 0.2 to 0.7 eV under the highest, and with nitrogen can put it further. Its conduction edge passes over up to as many empty levels that are spread over fewer than ten atoms.", "run_times": ["r²SCAN and HSE06 on the channel's crystal (4 atoms): 11 s on 16 vCPUs (Intel Xeon).", "melt, quench and vibrations of the glass with PET-MAD, 6 runs (134 atoms): 2,692 to 3,942 s each on 4 vCPUs (AMD EPYC).", "r²SCAN relaxation of the glass in the DFT code, 6 runs (134 atoms): 124 to 502 s each on 16 vCPUs (AMD EPYC, Intel Xeon).", "levels of the glass in the DFT code, once with HSE06 and twice with dielectric-dependent PBE0, 6 runs (134 atoms): 276 to 557 s each on 16 vCPUs (AMD EPYC, Intel Xeon).", "melt and quench of the insulator on the channel with PET-MAD, 10 runs (319 atoms): 770 to 2,719 s each on 16 vCPUs (AMD EPYC, Intel Xeon).", "r²SCAN relaxation of the stack in the DFT code, 10 runs (409 atoms): 427 to 879 s each on 16 vCPUs (Intel Xeon)."]}